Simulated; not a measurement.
{"formula": "KAlWO5", "space_group": "C2/c", "property": "band gap", "method": {"name": "HSE06, without phonons or spin–orbit coupling, but for the values that name the coupling", "program": "dft"}, "notes": ["HSE06's band edges were sought on its k-mesh, at points where the ground state's bands lie at or near their edges, and where its own levels pointed to a narrower gap. So a place that symmetry doesn't fix is usually taken from those bands, and is only rough.", "The change that spin–orbit coupling makes to the gap is from HSE06 made self-consistent with it.", "Coordinates of k are in the reciprocal axes of the conventional cell."], "values": {"band_gap_eV": 4.02, "gap_type": "indirect", "valence_top_at": "near k = (0.4, 0, −0.1)", "conduction_bottom_at": "zone-boundary point k = (0.5, 0.5, 0)", "least_direct_gap_eV": 4.05, "least_direct_gap_at": "near k = (0.42, 0.07, −0.01)", "band_gap_with_spin_orbit_eV": 3.95, "least_direct_gap_with_spin_orbit_eV": 3.98}, "structure": {"cell": {"a": 6.994, "b": 9.096, "c": 7.395, "beta": 116.06}, "sites": [["K", "4e", 0, 0.3295, 0.25], ["Al", "4e", 0, 0.6876, 0.25], ["W", "4a", 0, 0, 0], ["O", "4e", 0, 0.0538, 0.25], ["O", "8f", 0.0833, 0.1941, 0.607], ["O", "8f", 0.2126, 0.4318, 0.8972]], "relaxed_in": "r²SCAN", "starting_structure": "a calculated one from the Alexandria database"}, "ground_state": {"method": "r²SCAN", "program": "dft", "energy_above_hull_meV_per_atom": 79, "band_gap_eV": 3.03, "band_gap_with_spin_orbit_eV": 2.95, "magnetic_order": "none"}, "notes_on_the_results": {"on_the_method": {"known_error": "In our tests on 35 oxides of early transition metals to which it gave over 4 eV, HSE06's gap was always wider than the measured one, mostly an edge of absorption, by 1.0 eV on average."}}, "run_times": {"this_property": ["HSE06 single point with band energies, 2 runs (16 atoms): 10 s (3×3×3 k-mesh, bands at 3 k-points) and 17 s (30 k-points, bands at 6 k-points) on 16 vCPUs (Intel Xeon).", "HSE06+SOC single point with band energies (16 atoms, 3×3×3 k-mesh, bands at 3 k-points): 1.8 min on 16 vCPUs (Intel Xeon).", "Together these used 36 vCPU-minutes."]}}